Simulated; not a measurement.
{"formula": "Mg2Ga2SeS4", "space_group": "P-3m1", "property": "self-trapping of a carrier as a small polaron", "of": {"carrier": "hole"}, "method": {"name": "r²SCAN+rVV10 supercell at one k-point, searched from several distortions in PBEsol, with the carrier's self-interaction avoided by taking its energy from an orbital of the distorted, neutral cell and its forces from a run with a twentieth of it", "program": "VASP 6.6.1, with our DFT code for the permittivities", "known_error": "In 34 cases in oxides and halides, of which only three were free holes, it agreed with measurement on whether a carrier traps itself."}, "notes": ["A starting distortion around a single atom was calculated for Se and S, and for no other element.", "Only a few of the crystal's bonds and sites were distorted, so a trap elsewhere isn't ruled out."], "caution": "The crystal's structure or ground state is in some doubt; see the notes after the results.", "structure": {"cell": {"a": 3.734, "c": 15.343}, "sites": [["Mg", "2d", "1/3", "2/3", 0.1056], ["Ga", "2d", "1/3", "2/3", 0.6661], ["Se", "1a", 0, 0, 0], ["S", "2d", "1/3", "2/3", 0.3971], ["S", "2d", "1/3", "2/3", 0.8084]], "relaxed_in": "r²SCAN+rVV10", "starting_structure": "a calculated one, made by putting other elements into a structure from the Materials Project or the Crystallography Open Database and relaxing it with the learned potential PET-OMat"}, "values": {"trapping_energy_eV": 0.0}, "ground_state": {"method": "r²SCAN+rVV10", "program": "our DFT code", "energy_above_hull_meV_per_atom": 42, "magnetic_order": "none"}, "notes_on_the_results": {"notes": ["The supercell has 63 atoms, and its images lie 9.9 Å apart. In that cell, at one mean-value k-point, away from Γ, VASP relaxed five starting distortions with PBEsol, in which none bound the hole, and then the likeliest of them with r²SCAN+rVV10. In r²SCAN+rVV10, at that k-point, the undistorted cell's highest filled orbital is 88% on Se and 10% on S, counting only what lies within spheres about the atoms.", "No self-trapped hole was found. From the likeliest starting structure it spread too far to count as localised in both functionals, even when the forces that it exerts on the atoms were artificially increased. So the trapping energy is given as 0. A large polaron, wider than the cell, isn't ruled out.", "The remaining notes are on the crystal's structure and ground state.", "At its size, the gap in r²SCAN+rVV10 is typically 20 to 40% too narrow, by our tests, and can be under half the real one."]}, "run_times": {"this_property": ["Our DFT code, r²SCAN single point (9 atoms, 72 k-points): 4 s on 4 vCPUs (Intel Xeon 6975P-C).", "Our DFT code, r²SCAN single point (9 atoms, 300 k-points): 3 s on 16 vCPUs (AMD EPYC).", "Our DFT code, r²SCAN single point with band energies, 2 runs (9 atoms, 144 k-points): 10 s (bands at 4 k-points) and 38 s (bands at 95 k-points) on 4 vCPUs.", "Our DFT code, r²SCAN DFPT Γ-point phonons, permittivity and Born charges with their ground state (9 atoms, 144 k-points, 432-point k-mesh for the density and further k-points of its own for the field's response): 3.1 min on 4 vCPUs (Intel Xeon 6975P-C)."]}}